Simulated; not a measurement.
{"formula": "C15H13NO", "space_group": "Cc", "property": "electric field gradients and quadrupole couplings", "method": {"name": "r²SCAN+rVV10", "program": "dft", "known_error": "In our tests on 74 crystals, 83 quadrupole couplings of various elements lay typically 10% from the measured ones, and within 25% four times in five, though small ones can be far off."}, "notes": ["The gradients are for atoms at rest. Vzz is the tensor's principal value of largest size. A coupling is the size of eQVzz/h, for the isotope's tabulated quadrupole moment Q (Stone, IAEA, INDC(NDS)-0833, 2021). A site's number counts its element's sites in the structure's order.", "Our tests had no ²H, and no ¹⁴N in a molecule. Where water or a CH₃, NH₃ or NH₄ group turns, a measured coupling is an average, and can be far smaller.", "The remaining notes are on the crystal's structure and ground state.", "In a crystal of molecules, the gap in r²SCAN+rVV10 was typically 35 to 45% narrower than by G₀W₀ in our tests."], "caution": "Some of these results are doubtful; see the notes after them.", "values": {"sites": {"C1": {"Vzz_1e21_V_per_m2": 2.77, "asymmetry": 0.5}, "C2": {"Vzz_1e21_V_per_m2": 2.59, "asymmetry": 0.31}, "C3": {"Vzz_1e21_V_per_m2": 2.76, "asymmetry": 0.08}, "C4": {"Vzz_1e21_V_per_m2": 2.67, "asymmetry": 0.08}, "C5": {"Vzz_1e21_V_per_m2": 2.66, "asymmetry": 0.39}, "C6": {"Vzz_1e21_V_per_m2": 2.76, "asymmetry": 0.12}, "C7": {"Vzz_1e21_V_per_m2": 2.78, "asymmetry": 0.06}, "C8": {"Vzz_1e21_V_per_m2": 2.71, "asymmetry": 0.2}, "C9": {"Vzz_1e21_V_per_m2": 0.91, "asymmetry": 0.94}, "C10": {"Vzz_1e21_V_per_m2": 3.65, "asymmetry": 0.55}, "C11": {"Vzz_1e21_V_per_m2": 2.38, "asymmetry": 0.24}, "C12": {"Vzz_1e21_V_per_m2": -2.77, "asymmetry": 0.1}, "C13": {"Vzz_1e21_V_per_m2": 0.67, "asymmetry": 0.52}, "C14": {"Vzz_1e21_V_per_m2": 2.84, "asymmetry": 0.4}, "C15": {"Vzz_1e21_V_per_m2": 2.43, "asymmetry": 0.24}, "H1": {"Vzz_1e21_V_per_m2": 2.87, "asymmetry": 0.07, "isotope": "2H", "quadrupole_coupling_size_MHz": 0.198, "highest_NQR_line_MHz": 0.152}, "H2": {"Vzz_1e21_V_per_m2": 2.89, "asymmetry": 0.06, "isotope": "2H", "quadrupole_coupling_size_MHz": 0.2, "highest_NQR_line_MHz": 0.153}, "H3": {"Vzz_1e21_V_per_m2": 2.81, "asymmetry": 0.07, "isotope": "2H", "quadrupole_coupling_size_MHz": 0.194, "highest_NQR_line_MHz": 0.149}, "H4": {"Vzz_1e21_V_per_m2": 2.85, "asymmetry": 0.04, "isotope": "2H", "quadrupole_coupling_size_MHz": 0.197, "highest_NQR_line_MHz": 0.15}, "H5": {"Vzz_1e21_V_per_m2": 2.91, "asymmetry": 0.07, "isotope": "2H", "quadrupole_coupling_size_MHz": 0.201, "highest_NQR_line_MHz": 0.154}, "H6": {"Vzz_1e21_V_per_m2": 2.78, "asymmetry": 0.03, "isotope": "2H", "quadrupole_coupling_size_MHz": 0.192, "highest_NQR_line_MHz": 0.146}, "H7": {"Vzz_1e21_V_per_m2": 2.69, "asymmetry": 0.04, "isotope": "2H", "quadrupole_coupling_size_MHz": 0.186, "highest_NQR_line_MHz": 0.141}, "H8": {"Vzz_1e21_V_per_m2": 2.9, "asymmetry": 0.07, "isotope": "2H", "quadrupole_coupling_size_MHz": 0.2, "highest_NQR_line_MHz": 0.154}, "H9": {"Vzz_1e21_V_per_m2": 3.2, "asymmetry": 0.2, "isotope": "2H", "quadrupole_coupling_size_MHz": 0.221, "highest_NQR_line_MHz": 0.177}, "H10": {"Vzz_1e21_V_per_m2": 2.73, "asymmetry": 0.01, "isotope": "2H", "quadrupole_coupling_size_MHz": 0.189, "highest_NQR_line_MHz": 0.142}, "H11": {"Vzz_1e21_V_per_m2": 2.73, "asymmetry": 0.02, "isotope": "2H", "quadrupole_coupling_size_MHz": 0.189, "highest_NQR_line_MHz": 0.142}, "H12": {"Vzz_1e21_V_per_m2": 2.91, "asymmetry": 0.06, "isotope": "2H", "quadrupole_coupling_size_MHz": 0.201, "highest_NQR_line_MHz": 0.154}, "H13": {"Vzz_1e21_V_per_m2": 2.81, "asymmetry": 0.08, "isotope": "2H", "quadrupole_coupling_size_MHz": 0.194, "highest_NQR_line_MHz": 0.15}, "O": {"Vzz_1e21_V_per_m2": -14.6, "asymmetry": 0.32, "isotope": "17O", "quadrupole_coupling_size_MHz": 9.06, "highest_NQR_line_MHz": 2.66}, "N": {"Vzz_1e21_V_per_m2": -7.24, "asymmetry": 0.29, "Vzz_axis": "at 89° to the line to its nearest atom, an H", "isotope": "14N", "quadrupole_coupling_size_MHz": 3.58, "highest_NQR_line_MHz": 2.94}}}, "structure": {"cell": {"a": 16.596, "b": 4.801, "c": 15.175, "beta": 117.58}, "sites": [["C", "4a", 0, 0.0179, 0], ["C", "4a", 0.0157, 0.312, 0.6189], ["C", "4a", 0.0253, 0.1712, 0.9396], ["C", "4a", 0.0458, 0.4793, 0.1907], ["C", "4a", 0.0583, 0.1884, 0.5633], ["C", "4a", 0.1084, 0.1134, 0.9411], ["C", "4a", 0.1408, 0.2479, 0.5644], ["C", "4a", 0.165, 0.0961, 0.5022], ["C", "4a", 0.2483, 0.0599, 0.8165], ["C", "4a", 0.2981, 0.087, 0.269], ["C", "4a", 0.3744, 0.2303, 0.1285], ["C", "4a", 0.4047, 0.0191, 0.2004], ["C", "4a", 0.4144, 0.4679, 0.5109], ["C", "4a", 0.4304, 0.3133, 0.0884], ["C", "4a", 0.49, 0.1046, 0.7313], ["H", "4a", 0.1117, 0.3835, 0.214], ["H", "4a", 0.1286, 0.2339, 0.8941], ["H", "4a", 0.1847, 0.4104, 0.6122], ["H", "4a", 0.1808, 0.0306, 0.2895], ["H", "4a", 0.2289, 0.1405, 0.5018], ["H", "4a", 0.2851, -0.0227, 0.3967], ["H", "4a", 0.2427, 0.2832, 0.8028], ["H", "4a", 0.308, 0.3225, 0.1047], ["H", "4a", 0.3504, 0.2853, 0.7562], ["H", "4a", 0.354, 0.4901, 0.9403], ["H", "4a", 0.4044, 0.2617, 0.5352], ["H", "4a", 0.4823, 0.1645, 0.3923], ["H", "4a", 0.5118, 0.2664, 0.7876], ["O", "4a", 0.2938, 0.3425, 0.2583], ["N", "4a", 0.3501, 0.0772, 0.743]], "relaxed_in": "r²SCAN+rVV10", "starting_structure": "a measured one from the Crystallography Open Database"}, "ground_state": {"method": "r²SCAN+rVV10", "program": "dft", "energy_above_hull_meV_per_atom": 137, "magnetic_order": "none"}, "notes_on_the_results": {"notes": ["By Löwdin's projections, N's p orbital along the axis of Vzz holds 1.59 electrons, and the two across it 1.24 each on average. These counts move charge from anions to cations, so they compare only between sites with like neighbours, and to about 0.03 electron. In our tests such counts followed large changes of a gradient, but not always those of about 10%.", "Where the asymmetry is near 1, Vzz's sign and axis say little.", "The remaining notes are on the crystal's structure and ground state.", "Its volume ends 8% smaller than in the measured structure from which it began. The calculation leaves out thermal and zero-point expansion."]}, "run_times": {"this_property": ["r²SCAN+rVV10 single point with electric field gradients (60 atoms, 80 k-points): 66 s on 16 vCPUs (Intel Xeon).", "r²SCAN+rVV10 single point (60 atoms, 80 k-points): 45 s on 16 vCPUs (Intel Xeon).", "Together these used 30 vCPU-minutes."]}}